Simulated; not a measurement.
{"formula": "YMg5Pt2", "space_group": "Immm", "property": "electric field gradients and quadrupole couplings", "method": {"name": "r²SCAN", "program": "dft", "known_error": "These runs use's own PAW data, which differ from the ground state's."}, "notes": ["The gradients are for atoms at rest. Vzz is the tensor's principal value of largest size. A coupling is the size of eQVzz/h, for the isotope's tabulated quadrupole moment Q (Stone, IAEA, INDC(NDS)-0833, 2021). A site's number counts its element's sites in the structure's order.", "Spin–orbit coupling is left out, which can move the gradients at and beside Pt. In our tests it moved some heavy elements' by next to nothing, and Bi's in Bi₂Se₃ by over half.", "We haven't compared a gradient at Pt with measurement, so the known error doesn't cover it."], "caution": "Some of these results are doubtful; see the notes after them.", "values": {"sites": {"Y": {"Vzz_1e21_V_per_m2": 11.7, "asymmetry": 0.01}, "Mg1": {"Vzz_1e21_V_per_m2": -2.39, "asymmetry": 0.28, "isotope": "25Mg", "quadrupole_coupling_size_MHz": 11.5, "highest_NQR_line_MHz": 3.4}, "Mg2": {"Vzz_1e21_V_per_m2": -1.38, "asymmetry": 0.83, "isotope": "25Mg", "quadrupole_coupling_size_MHz": 6.65, "highest_NQR_line_MHz": 1.81}, "Pt": {"Vzz_1e21_V_per_m2": -7.91, "asymmetry": 0.08, "Vzz_axis": "along b"}}}, "structure": {"cell": {"a": 4.139, "b": 8.274, "c": 9.728}, "sites": [["Y", "2a", 0, 0, 0], ["Mg", "2d", 0.5, 0, 0.5], ["Mg", "8l", 0, 0.1827, 0.3355], ["Pt", "4j", 0.5, 0, 0.2245]], "relaxed_in": "r²SCAN", "starting_structure": "a calculated one from the Alexandria database"}, "ground_state": {"method": "r²SCAN", "program": "dft", "energy_above_hull_meV_per_atom": 49, "magnetic_order": "none"}, "notes_on_the_results": {"notes": ["By Löwdin's projections in the DFT code, Pt's d orbitals hold 9.42 electrons, and dxy + dx²−y² − (dxz + dyz)/2 − dz² is −0.03, with z along the axis of Vzz. These counts move charge from anions to cations, so they compare only between sites with like neighbours, and to about 0.03 electron. A positive imbalance makes Vzz more positive, but uneven p orbitals, which aren't counted, often outweigh it.", "The gradient at Pt is what is left of large parts that cancel.", "At Y, Mg1 and Mg2, a coarser mesh of k-points may change the gradient by up to a quarter, or by 0.04 × 10²¹ V/m² where it is small.", "Where the asymmetry is near 1, Vzz's sign and axis say little."]}, "run_times": {"this_property": ["r²SCAN single point with electric field gradients (8 atoms, 2,400 k-points): 2.4 min on 4 vCPUs (Intel Xeon).", "r²SCAN single point with electric field gradients on a coarser k-mesh as a check (8 atoms, 1,152 k-points): 30 s on 4 vCPUs (Intel Xeon).", "r²SCAN single point (8 atoms, 576 k-points): 20 s on 4 vCPUs (AMD EPYC).", "Together these used 13 vCPU-minutes."]}}